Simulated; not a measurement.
{"formula": "Sc3TiO6", "space_group": "P-1", "property": "band gap and magnetic moments under pressure", "method": {"name": "r²SCAN+U (U = 1.4 eV on Ti), from cells of slightly less and more volume with the shape and atoms relaxed, at 0 K", "program": "dft", "known_error": "In our tests of r²SCAN on nine mostly stiff crystals without moments, the gap's dE/d ln V was on average 1.0 eV from the measured one and its dE/dP 7 meV per GPa, though a soft crystal's error per GPa can be many times that, and those tests say nothing of a magnet's slopes."}, "notes": ["The remaining notes are on the crystal's structure and ground state.", "The crystal's structure is within 0.1 Å of space group R-3.", "r²SCAN+U can choose the wrong magnetic order, or give one to a crystal that really has none.", "A U can give moments to a compound with one d electron that really has none, as it does the metal SrVO₃, and VO₂, whose ions really pair.", "With a U, an order of the d orbitals can distort a crystal far more than it really does."], "caution": "The crystal's structure or ground state is in some doubt; see the notes after the results.", "structure": {"cell": {"a": 6.137, "b": 6.177, "c": 6.183, "alpha": 92.14, "beta": 92.21, "gamma": 91.6}, "sites": [["Sc", "2i", 0.0604, 0.5714, 0.7547], ["Sc", "2i", 0.2471, 0.9408, 0.4324], ["Sc", "2i", 0.4313, 0.2492, 0.9384], ["Ti", "1a", 0, 0, 0], ["Ti", "1h", 0.5, 0.5, 0.5], ["O", "2i", 0.0347, 0.9005, 0.684], ["O", "2i", 0.0985, 0.3133, 0.9634], ["O", "2i", 0.1914, 0.5869, 0.4256], ["O", "2i", 0.3105, 0.9667, 0.0961], ["O", "2i", 0.4081, 0.5748, 0.8143], ["O", "2i", 0.4253, 0.1859, 0.5923]], "relaxed_in": "r²SCAN+U (U = 1.4 eV on Ti)", "starting_structure": "a calculated one from the Alexandria database"}, "values": {"gap_slope_with_pressure_meV_per_GPa": -13.7, "gap_slope_with_log_volume_eV": 2.53, "least_direct_gap_slope_with_log_volume_eV": 2.98, "log_moment_slope_with_log_volume": 0.18, "hydrostatic_bulk_modulus_GPa": 185}, "ground_state": {"method": "r²SCAN+U", "program": "dft", "energy_above_hull_meV_per_atom": 4, "band_gap_eV": 1.35, "magnetic_order": "ferromagnetic", "kind_of_order_is_decided_in_this_method": false}, "notes_on_the_results": {"notes": ["With 2% less and more volume (steps of 0.02 in ln V), and the shape and atoms relaxed, in the same magnetic order, the pressure changes by +3.85 and −3.54 GPa, which is a bulk modulus of 185 GPa. Each 1% of volume changes a by 0.27%, b by 0.37% and c by 0.36%, and the angles too.", "The r²SCAN+U gap changes by −52 meV when squeezed and by +49 meV when stretched, so dE/d ln V is 2.53 eV and dE/dP is −13.7 meV per GPa.", "The least direct gap changes by −61 meV when squeezed and by +58 meV when stretched, so its dE/d ln V is 2.98 eV and its dE/dP is −16.1 meV per GPa.", "The integral of the spin density's size, which is 0.11 μB per atom, changes by −0.35% when squeezed and by +0.37% when stretched, so d ln m/d ln V is 0.18. The net moment doesn't change.", "The remaining notes are on the crystal's structure and ground state.", "The crystal's relaxation began in space group R-3 with 20 atoms in the primitive cell, and didn't keep that symmetry.", "The magnetic order is undecided, since the lowest states are too close to rank with confidence.", "The gap depends on the order: in r²SCAN+U and on the same k-points, another state, with opposed spins and no net moment, has a gap that is 0.16 eV wider."]}, "run_times": {"this_property": ["r²SCAN+U relaxation in a fixed cell, 11 runs (20 atoms, 168 k-points, spin-polarised): from 2.0 min (1 step) to 21 min (13 steps) on 16 vCPUs, summing to 1.9 h.", "r²SCAN+U single point with band energies, 3 runs (20 atoms, 168 k-points, bands at 100 k-points, spin-polarised): 52 s to 4.1 min each on 16 vCPUs, summing to 6.6 min.", "Together these used 33 vCPU-hours."]}}